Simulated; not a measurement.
{"property": "capture of carriers at a defect's level", "host": "crystalline InGaZnO₄, with Ga and Zn ordered in rows", "formula": "InGaZnO4", "space_group": "P2/m", "defect": "N on a site of O next to a vacancy of Ga", "symbol": "N_O–v_Ga", "level": "(+1/0)", "method": "Every value is calculated by DFT, and not measured, in our plane-wave PAW DFT code. Each is under its method's name: the screened hybrid HSE06; DD-r²SCAN, which is r²SCAN with a share of 1/ε∞ = 0.247 of unscreened exact exchange; the middle-range hybrid HISS; or plain r²SCAN, whose gap is too narrow. The cell has 168 sites, on r²SCAN's lattice, with one mean-value k-point and smooth cutoffs centred on 510 eV (HSE06 and HISS) and 540 eV (DD-r²SCAN and r²SCAN). Each charge's start came from a search of many sites, shapes and spins in r²SCAN and HSE06, on an earlier build. HSE06 relaxed those starts. To find two states that a downhill path joins, one charge's structure is then given the other charge and relaxed. Each method relaxed both states at those spins, and followed each along the line through the minima, with closed shells kept unpolarised. Lower electronic states were searched for at both minima's structures, and not at the other points. The points take a looser SCF tolerance than the default, which moved a test's energy by under 0.2 meV. Where the carrier leaves its orbital on the defect, the difference of the two curves is extended as a straight line. Levels have Kumagai and Oba's correction (Phys. Rev. B 89, 195205), and count from that method's own band edges. The ions beyond the cell are added, as a second vibration that a point charge displaces, to the relaxation energies, Huang–Rhys factors, light, barriers and cross-sections. Cross-sections follow Alkauskas, Yan and Van de Walle (Phys. Rev. B 90, 075202), on each method's anharmonic curves. All take HSE06's electron–phonon coupling with the bands within 26 meV of the edge, uncorrected for the cell's charge, and a point charge's Sommerfeld factor at HSE06's harmonic mean mass. That analysis is by our own code. There is no spin–orbit coupling, dispersion term, vibrational entropy or narrowing of the gap by vibrations.", "lab_check": {"result": "This kind missed most of the marks that were set before it was compared with measurements. Only its levels passed. The figures are HSE06's, mostly for Si, Ge and GaN, and no gate oxide or silicon nitride was checked.", "levels": "Passed in HSE06 and DD-r²SCAN, and missed in the other two. 55 of 57 were found, and missed by 0.13 eV on average (10% of the gap), and by up to 0.67. DD-r²SCAN's missed by 0.13, HISS's by 0.18 and r²SCAN's by 0.28. Differences within a host missed by 0.14 eV, which is 90% of their mean size, though those over 0.2 eV had the right sign in 93% of pairs. The only three in oxides (Ga₂O₃ and ZnO) were all about 0.4 eV too shallow (34 to 71% of their depth). HSE06's gaps of GaN and AlN are 8% too narrow, and the other hybrids' 5 to 16% too wide. Oxides' gaps may be further off.", "relaxation_energies": "Missed. 20 were too large by 0.17 eV on average (53% of the measured mean), as an offset and not a factor, and the other hybrids' were larger still. In GaN about 0.07 eV of that comes from how the measured ones are defined. Changes within a host were good to 28%, and those over 0.1 eV had the right sign in 96% of pairs. Ten phonon energies were 37% too low, largely as they leave out the ions beyond the cell.", "light": "Missed. All 16 energies were too low, by 0.45 eV on average (17%; DD-r²SCAN's missed by 12% and HISS's by 11%) and by up to 1.3 in ZnO, though changes over 0.2 eV within a host all had the right sign. Ten widths in GaN were within 11% on average, but their order was unreliable.", "cross_sections": "Missed badly. 30 of 44 got a value. The 16 that release under three times their relaxation energy were off by a median factor of 10, and by up to 10⁵. The other 14 were off by a median factor of about 6,000, and by up to 10¹⁰ or more, nearly all too low, as were all 7 at attractive centres.", "barriers": "Missed. The cross-sections' own had a value for only 11, which missed by 0.02 eV on average, or as much as their size. Of the 16 classical barriers on the curves, 8 were under 0.1 eV, and the rest were 0.12 to 2.3 eV. So a high barrier or a small cross-section here doesn't show that the real capture is slow."}, "known_error": "A random sample, of 69 levels of 25 defects, was repeated in HSE06 in a cell about twice as large, at one k-point. In gaps over 2 eV the levels moved by 0.3% of the gap on average, the relaxation energies by 1.5% of their mean and the barriers by 5% of theirs. In narrower gaps those were 1.3%, 7% and 27%, the last mostly in a few cases. Cross-sections typically moved under twofold, but at worst by over 10⁵ (in Ge). By the later, fuller set of those repeats, about one in nine distances between the minima, and one in seven Huang–Rhys factors, moved by 10% or more. Searching 26 crossings in all coordinates changed their barriers by about 20% of their mean, and lowered 5 by over 0.1 eV. In a small cell, VASP's HSE06 repeated 172 sums of the two relaxation energies to 0.3% of their mean in the wider gaps, and to 0.5% in the narrower. In one more it ended in another electronic state, and was 55% higher. A barrier that rests on an extended curve is rough. Searching 61 defects again, with three times the random moves, found a lower state at 7 of their 183 stable charges (4%).", "definitions": "Q is the mass-weighted distance along the straight line from the higher charge's minimum (x = 0) to the lower's (x = 1). A charge's relaxation energy is its energy at the other's structure above its own minimum. Its phonon energy is from the cell's curvature along Q about that minimum, and its Huang–Rhys factor counts the phonons in its relaxation. A barrier on the curves is the least classical energy at which the two states meet, with the carrier at its band's edge. Tunnelling or a crossing off the line can make a real activation energy far lower, and a repulsive centre's field adds to it. Marcus's is (released − λ)²/4λ, for the mean relaxation energy λ, where the two are within twofold. A capture is inverted if it releases more than the final charge's relaxation energy. Light's energies are vertical ones, between the level and that band's edge. They're given where they lie in the gap and both charges keep the carrier on the defect, and don't show that it glows. A width is at half height, for a Gaussian. It takes one vibration along the line for all those in the cell, and so is narrower than they would give wherever soft and stiff ones both take part. A cross-section is for direct capture by many phonons alone, into one final structure, and is the coefficient over √(3kT/m), with the density-of-states mass. It leaves out capture through excited or hydrogen-like states, other vibrations, Auger capture and light, so a real one can be far larger. The carrier is taken to be in its band, though many oxides trap holes by themselves. A host's atom between the sites, with an empty site beside it, has sometimes just swung aside by about 1 Å, with its bonds whole. A small v is a vacancy.", "notes_with_values_in_HSE06_unless_they_name_another_method": ["Some of these results are doubtful; see the notes after them."], "band_gap_eV": {"HSE06": 3.02, "DD-r²SCAN": 4.08, "HISS": 4.04, "r²SCAN": 1.79}, "level_above_valence_band_eV": {"HSE06": 1.73, "DD-r²SCAN": 2.14, "HISS": 2.2, "r²SCAN": 0.8}, "distance_between_the_minima_u½Å": {"HSE06": 5.62, "DD-r²SCAN": 5.65, "HISS": 5.58, "r²SCAN": 5.48}, "longest_move_of_an_atom_Å": {"HSE06": 0.44, "DD-r²SCAN": 0.47, "HISS": 0.52, "r²SCAN": 0.41}, "part_of_each_relaxation_energy_from_ions_beyond_the_cell_eV": 0.26, "states": [{"charge": 1, "net_spin_μB": 1, "structure_in_HSE06": "One N lies 0.85 Å from a 4-fold site of O, with 1 O at 1.14 Å. A 5-fold site of Ga is empty, 1.20 Å from the N.", "relaxation_energy_eV": {"HSE06": 1.47, "DD-r²SCAN": 1.58, "HISS": 1.84, "r²SCAN": 0.84}, "phonon_energy_meV": {"HSE06": 20, "DD-r²SCAN": 21, "HISS": 21, "r²SCAN": 19}, "Huang_Rhys_factor": {"HSE06": 63.0, "DD-r²SCAN": 67.0, "HISS": 79.0, "r²SCAN": 34.0}}, {"charge": 0, "net_spin_μB": 2, "structure_in_HSE06": "One N lies 0.65 Å from a 4-fold site of O, with 1 O at 1.23 Å and 2 Zn at 2.18 to 2.19 Å. One O lies between the sites, with 1 N at 1.23 Å, 1 In at 2.36 Å, 4 O at 2.88 to 3.03 Å and 2 Zn at 2.93 to 2.95 Å. A 4-fold site of O is empty, 2.27 Å from the N and 1.04 Å from the O. A 5-fold site of Ga is empty, 1.52 Å from the N and 1.43 Å from the O. The two empty sites are 1.94 Å apart. Those two atoms are 1.23 Å apart.", "relaxation_is_a_rough_one_from_an_extended_curve_in": "HSE06 and r²SCAN", "relaxation_energy_eV": {"HSE06": 1.86, "DD-r²SCAN": 1.96, "HISS": 2.04, "r²SCAN": 1.58}, "phonon_energy_meV": {"HSE06": 25, "DD-r²SCAN": 26, "HISS": 27, "r²SCAN": 24}, "Huang_Rhys_factor": {"HSE06": 67.0, "DD-r²SCAN": 68.0, "HISS": 70.0, "r²SCAN": 60.0}}], "electron_capture": {"reaction": "N_O–v_Ga(+1) + e⁻ → N_O–v_Ga(0)", "centre": "attractive", "energy_released_eV": {"HSE06": 1.29, "DD-r²SCAN": 1.94, "HISS": 1.85, "r²SCAN": 0.99}, "barrier_rests_on_an_extended_curve_in": "HSE06 and r²SCAN", "barrier_on_the_curves_eV": {"HSE06": 0.05, "DD-r²SCAN": 0.0, "HISS": 0.01, "r²SCAN": 0.06}, "Marcus's_barrier_eV": {"HSE06": 0.02, "DD-r²SCAN": 0.0, "HISS": 0.0, "r²SCAN": 0.01}, "absorbed_light_that_frees_the_carrier_eV": {"HSE06": 2.76, "DD-r²SCAN": 3.52, "HISS": 3.69}, "doubts_on_the_cross_section": "The coupling along the line is very weak, as it is where symmetry forbids it, so other vibrations, or a band just past the edge, may carry the capture. The coupling was taken at a minimum beyond the stretch over which the curves follow one orbital, so it may be another orbital's. An attractive centre often captures much faster through its hydrogen-like states.", "direct_multiphonon_cross_section_at_300_K_cm²": {"HSE06": 3.4e-16, "DD-r²SCAN": 2.4e-15, "HISS": 1.7e-15, "r²SCAN": 2.2e-16}, "its_range_among_the_hybrids_in_decades": 0.8, "in_HSE06": {"coupling_eV_per_u½Å": 0.0032, "coupling_taken_at": "N_O–v_Ga(0)", "Sommerfeld_factor_at_300_K": 6.9, "coefficient_at_300_K_cm³_per_s": 7.9e-09, "cross_section_cm²": {"150 K": 3.1e-16, "450 K": 3.1e-16}, "its_activation_energy_near_300_K_eV": 0.0}}, "hole_capture": {"reaction": "N_O–v_Ga(0) + h⁺ → N_O–v_Ga(+1)", "centre": "neutral", "energy_released_eV": {"HSE06": 1.73, "DD-r²SCAN": 2.14, "HISS": 2.2, "r²SCAN": 0.8}, "barrier_rests_on_an_extended_curve_in": "HSE06, DD-r²SCAN, HISS and r²SCAN", "barrier_on_the_curves_eV": {"HSE06": 0.0, "DD-r²SCAN": 0.04, "HISS": 0.03, "r²SCAN": 0.01}, "Marcus's_barrier_eV": {"HSE06": 0.0, "DD-r²SCAN": 0.02, "HISS": 0.01, "r²SCAN": 0.03}, "emitted_light_eV": {"HSE06": 0.26, "DD-r²SCAN": 0.56, "HISS": 0.36}, "no_cross_section": "No usable electron–phonon coupling was obtained."}, "agreement_between_methods": {"the_level_lies": {"in the gap's upper half": "HSE06, DD-r²SCAN and HISS", "in the gap's lower half": "r²SCAN"}, "the_lower_barrier_on_the_curves_is": {"neither, within 0.05 eV or both too high": "HSE06, DD-r²SCAN, HISS and r²SCAN"}, "the_electron's_capture_is": {"not inverted": "HSE06, DD-r²SCAN, HISS and r²SCAN"}, "the_hole's_capture_is": {"inverted": "HSE06, DD-r²SCAN and HISS", "not inverted": "r²SCAN"}, "range_of_λ_among_the_hybrids_as_percent_of_its_mean": 15}, "atoms_in_HSE06": {"orbital_that_takes_the_carrier": "By Löwdin's projections at x = 0.5 and one k-point, which can make like atoms differ, it has 52% on N1 (mostly p), 29% on O1 (mostly p) and 5% on O2 (mostly p), and 0% on the half of the atoms that is furthest from the defect.", "bonds_and_near_distances_that_change_most_Å_from_+1_to_0": ["In1–O5 2.517 → 3.207", "In1–O1 3.011 → 2.359", "O2–O1 3.192 → 3.774", "O5–Ga1 2.799 → 2.229", "O2–N1 2.609 → 3.094", "Zn2–N1 2.538 → 2.191", "Zn1–N1 2.520 → 2.177", "O3–O1 2.709 → 3.024", "N1–O1 1.138 → 1.231"], "shortest_distances_between_a_vacancy's_neighbours_Å": ["N–O 1.14 → 1.23 (2.91 in the perfect crystal)", "O–N 2.61 → 3.09 (2.61 in the perfect crystal)", "O–O 2.71 → 3.02 (2.85 in the perfect crystal)", "O–O 2.72 → 3.03 (2.85 in the perfect crystal)", "O–O 2.92 → 3.08 (2.72 in the perfect crystal)", "O–O 2.92 → 3.08 (2.72 in the perfect crystal)"], "columns": "atom | place at x = 0, in Å from the defect's middle | move to x = 1, in Å | moments at x = 0 and 1, in μB | Bader charges likewise", "nearest_atoms": ["N1 | 0.51 0.30 0.11 | 0.29 0.15 0.03 | 0.53 1.03 | 0.39 -0.13", "O1 | -0.20 -0.13 0.90 | 0.33 0.20 0.21 | 0.36 0.62 | -0.48 -0.62", "O2 | -0.37 -0.22 -2.29 | -0.07 -0.03 -0.32 | -0.01 0.01 | -1.28 -1.32", "O3 | -0.49 -2.47 -0.43 | 0.01 0.03 -0.01 | 0.00 0.00 | -1.31 -1.30", "O4 | -2.37 0.82 -0.44 | 0.02 -0.02 -0.01 | 0.00 0.00 | -1.31 -1.31", "Zn1 | 2.92 -0.41 0.01 | -0.11 0.06 -0.01 | 0.03 0.08 | 1.34 1.34", "Zn2 | 1.11 2.76 -0.01 | 0.00 -0.14 -0.01 | 0.03 0.08 | 1.34 1.34", "In1 | 1.32 0.76 3.34 | -0.04 -0.03 -0.28 | 0.00 0.03 | 1.96 1.97", "O5 | 1.25 0.73 5.85 | -0.04 -0.02 0.41 | 0.00 0.00 | -1.35 -1.34", "Ga1 | 1.18 0.69 8.65 | 0.00 0.00 -0.16 | 0.00 0.00 | 1.97 1.98"]}, "curves_in_HSE06": {"columns": "x | Q in u½Å | the cell's energy in eV above its own minimum, of N_O–v_Ga(+1) | of N_O–v_Ga(0). Brackets mark a point that the curve leaves out, as one charge's electrons are changing their state there or before it, and a dash one that wasn't obtained.", "points": ["-0.98 | -5.54 | 2.697 | –", "-0.79 | -4.46 | 1.477 | –", "-0.57 | -3.22 | 0.657 | –", "-0.32 | -1.78 | 0.174 | (2.014)", "0.00 | 0.00 | 0.000 | (1.544)", "0.25 | 1.41 | 0.090 | 0.953", "0.50 | 2.81 | 0.342 | 0.462", "0.75 | 4.22 | 0.744 | 0.129", "1.00 | 5.62 | (1.210) | 0.000", "1.27 | 7.13 | (1.598) | 0.200", "1.45 | 8.16 | – | 0.648", "1.63 | 9.17 | – | 1.461", "1.79 | 10.07 | – | 2.675"]}, "host_crystal": {"primitive_cell_Å": ["6.6346 0.0248 0.0275", "-1.6479 2.8543 0.0000", "1.6985 0.9806 8.6074"], "supercell_matrix": [[-2, -3, 1], [0, 3, -1], [-1, -3, -1]], "nearest_image_Å": 13.2, "means_over_directions_in_r²SCAN": {"optical_permittivity": 4.05, "static_permittivity": 11.9, "mean_longitudinal_optical_phonon_meV": 70}, "masses_of_one_band_and_valley_in_HSE06": {"electron": {"density_of_states": 0.25, "harmonic_mean": 0.25}, "hole": {"density_of_states": 2.1, "harmonic_mean": 1.7}}}, "notes_on_the_results": {"notes_with_values_in_HSE06_unless_they_name_another_method": ["This N_O–v_Ga(+1) lies 0.64 eV above the lowest that was found at that charge, and so is metastable. The level between the two charges' lowest states is at 2.37 eV from the valence band's edge.", "In HSE06, DD-r²SCAN and r²SCAN the carrier changes its orbital on the defect between the minima. The curves keep to one orbital, so barriers beyond that change are less sure."]}, "run_times": ["HSE06 relaxation and search for lower electronic states in our DFT code, 4 runs (167 atoms): 29 to 47 s each on one H100.", "HSE06 in our DFT code: both charges' relaxations, the points of both curves, and the searches for lower electronic states (167 atoms): 289 s on one H100.", "HSE06 relaxation of the perfect supercell, and band edges in the primitive cell, in our DFT code (168 atoms): 20 s on one H200.", "HSE06 electron–phonon couplings with the band edges in our DFT code (167 atoms): 203 s on one H100.", "DD-r²SCAN in our DFT code: both charges' relaxations, the points of both curves, and the searches for lower electronic states (167 atoms): 415 s on one H100.", "DD-r²SCAN relaxation of the perfect supercell, and band edges in the primitive cell, in our DFT code (168 atoms): 27 s on one H200.", "HISS in our DFT code: both charges' relaxations, the points of both curves, and the searches for lower electronic states (167 atoms): 368 s on one H100.", "HISS relaxation of the perfect supercell, and band edges in the primitive cell, in our DFT code (168 atoms): 41 s on one H200.", "r²SCAN in our DFT code: both charges' relaxations, the points of both curves, and the searches for lower electronic states (167 atoms): 1,454 s on 32 vCPUs (Intel Xeon 6975P-C).", "r²SCAN relaxation of the perfect supercell, and band edges in the primitive cell, in our DFT code (168 atoms): 18 s on 32 vCPUs (AMD EPYC)."]}